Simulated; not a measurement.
{"formula": "RuSiP3O11", "space_group": "R-3c", "property": "shifts of the vibrations at Γ with pressure", "method": {"name": "harmonic modes at Γ, from force constants by displacements in r²SCAN, in cells with 2% less and more volume, with the shape and atoms relaxed, in the same magnetic order", "program": "The DFT code, with our own scripts for the modes and their slopes", "known_error": "We haven't tested a magnet's slopes against measurement, but in 14 insulators without moments, half of 62 measured slopes, all under 10 cm⁻¹ per GPa, were met within 0.4."}, "notes": ["A Grüneisen parameter is −d ln ν/d ln V, and a slope is that times the frequency over the bulk modulus, both at zero pressure and 0 K.", "In our tests, two codes' Grüneisen parameters differed by up to 0.15 for lines above 170 cm⁻¹, and mostly by up to 0.4 for those from 90 to 150, and none under 90 was compared. For a line near 90 cm⁻¹ that pressure softens fast, they were −5.9 and −4.4.", "Polar modes are taken at their transverse frequencies.", "The magnetic order lowers the symmetry, and so splits some lines. Their means are given.", "The remaining notes are on the crystal's structure and ground state.", "r²SCAN can choose the wrong magnetic order, or give one to a crystal that really has none."], "caution": "The crystal's structure or ground state is in some doubt; see the notes after the results.", "values": {"highest_mode_slope_cm-1_per_GPa": 2.5, "highest_mode_gruneisen_parameter": 0.11, "least_gruneisen_parameter_of_modes_from_50_cm-1": -0.5, "modes": [{"frequency_cm-1": 52, "symmetry": "Eu", "allowed_in": "infrared", "gruneisen_parameter": 0.5, "slope_cm-1_per_GPa": 0.4, "kinetic_energy_and_motion": "O 51%, Ru 30%, P 17%"}, {"frequency_cm-1": 77, "symmetry": "Eg", "allowed_in": "Raman", "gruneisen_parameter": -0.4, "slope_cm-1_per_GPa": -0.5, "kinetic_energy_and_motion": "O 72%, P 22%"}, {"frequency_cm-1": 77, "symmetry": "Eu", "allowed_in": "infrared", "gruneisen_parameter": 0.0, "slope_cm-1_per_GPa": -0.1, "kinetic_energy_and_motion": "O 72%, P 21%"}, {"frequency_cm-1": 111, "symmetry": "Eg", "allowed_in": "Raman", "gruneisen_parameter": 0.0, "slope_cm-1_per_GPa": 0.1, "kinetic_energy_and_motion": "O 67%, P 21%"}, {"frequency_cm-1": 125, "symmetry": "A2g", "allowed_in": "neither Raman nor infrared", "gruneisen_parameter": -0.5, "slope_cm-1_per_GPa": -1.1, "kinetic_energy_and_motion": "O 53%, Ru 44%"}, {"frequency_cm-1": 129, "symmetry": "A1g", "allowed_in": "Raman", "gruneisen_parameter": 0.6, "slope_cm-1_per_GPa": 1.3, "kinetic_energy_and_motion": "Ru 43%, O 42%, P 15%"}, {"frequency_cm-1": 133, "symmetry": "A1u", "allowed_in": "neither Raman nor infrared", "gruneisen_parameter": 1.3, "slope_cm-1_per_GPa": 3.1, "kinetic_energy_and_motion": "O 62%, Si 26%"}, {"frequency_cm-1": 134, "symmetry": "Eu", "allowed_in": "infrared", "gruneisen_parameter": 1.9, "slope_cm-1_per_GPa": 4.4, "kinetic_energy_and_motion": "O 77%"}, {"frequency_cm-1": 134, "symmetry": "Eg", "allowed_in": "Raman", "gruneisen_parameter": 0.1, "slope_cm-1_per_GPa": 0.3, "kinetic_energy_and_motion": "O 57%, P 24%, Ru 15%"}, {"frequency_cm-1": 134, "symmetry": "A2u", "allowed_in": "infrared", "gruneisen_parameter": -0.1, "slope_cm-1_per_GPa": -0.1, "kinetic_energy_and_motion": "O 68%"}, {"frequency_cm-1": 155, "symmetry": "Eg", "allowed_in": "Raman", "gruneisen_parameter": 0.3, "slope_cm-1_per_GPa": 0.7, "kinetic_energy_and_motion": "O 53%, Ru 41%"}, {"frequency_cm-1": 160, "symmetry": "A2g", "allowed_in": "neither Raman nor infrared", "gruneisen_parameter": 0.0, "slope_cm-1_per_GPa": 0.1, "kinetic_energy_and_motion": "O 63%, P 28%"}, {"frequency_cm-1": 164, "symmetry": "A1u", "allowed_in": "neither Raman nor infrared", "gruneisen_parameter": 0.6, "slope_cm-1_per_GPa": 1.6, "kinetic_energy_and_motion": "O 56%, Ru 25%, P 15%"}, {"frequency_cm-1": 168, "symmetry": "Eu", "allowed_in": "infrared", "gruneisen_parameter": 0.4, "slope_cm-1_per_GPa": 1.1, "kinetic_energy_and_motion": "O 82%"}, {"frequency_cm-1": 172, "symmetry": "Eg", "allowed_in": "Raman", "gruneisen_parameter": 0.07, "slope_cm-1_per_GPa": 0.2, "kinetic_energy_and_motion": "O 74%, P 19%"}, {"frequency_cm-1": 178, "symmetry": "A1g", "allowed_in": "Raman", "gruneisen_parameter": 1.42, "slope_cm-1_per_GPa": 4.4, "kinetic_energy_and_motion": "O 73%, P 17%"}, {"frequency_cm-1": 181, "symmetry": "A2u", "allowed_in": "infrared", "gruneisen_parameter": 0.37, "slope_cm-1_per_GPa": 1.2, "kinetic_energy_and_motion": "O 69%, P 18%"}, {"frequency_cm-1": 183, "symmetry": "Eg", "allowed_in": "Raman", "gruneisen_parameter": -0.06, "slope_cm-1_per_GPa": -0.2, "kinetic_energy_and_motion": "Ru 45%, O 41%"}, {"frequency_cm-1": 187, "symmetry": "Eu", "allowed_in": "infrared", "gruneisen_parameter": 0.46, "slope_cm-1_per_GPa": 1.5, "kinetic_energy_and_motion": "O 85%"}, {"frequency_cm-1": 192, "symmetry": "A2g", "allowed_in": "neither Raman nor infrared", "gruneisen_parameter": 0.91, "slope_cm-1_per_GPa": 3.0, "kinetic_energy_and_motion": "O 68%, P 26%"}, {"frequency_cm-1": 194, "symmetry": "Eu", "allowed_in": "infrared", "gruneisen_parameter": 0.83, "slope_cm-1_per_GPa": 2.8, "kinetic_energy_and_motion": "O 76%, P 16%"}, {"frequency_cm-1": 197, "symmetry": "Eg", "allowed_in": "Raman", "gruneisen_parameter": 0.64, "slope_cm-1_per_GPa": 2.2, "kinetic_energy_and_motion": "O 72%, P 16%"}, {"frequency_cm-1": 199, "symmetry": "A1u", "allowed_in": "neither Raman nor infrared", "gruneisen_parameter": 0.31, "slope_cm-1_per_GPa": 1.1, "kinetic_energy_and_motion": "Ru 44%, O 37%"}, {"frequency_cm-1": 205, "symmetry": "Eu", "allowed_in": "infrared", "gruneisen_parameter": 0.35, "slope_cm-1_per_GPa": 1.2, "kinetic_energy_and_motion": "O 72%"}, {"frequency_cm-1": 213, "symmetry": "A2u", "allowed_in": "infrared", "gruneisen_parameter": 0.35, "slope_cm-1_per_GPa": 1.3, "kinetic_energy_and_motion": "O 69%, P 20%"}, {"frequency_cm-1": 224, "symmetry": "Eu", "allowed_in": "infrared", "gruneisen_parameter": 0.6, "slope_cm-1_per_GPa": 2.3, "kinetic_energy_and_motion": "O 57%, Ru 35%"}, {"frequency_cm-1": 239, "symmetry": "Eg", "allowed_in": "Raman", "gruneisen_parameter": 0.63, "slope_cm-1_per_GPa": 2.6, "kinetic_energy_and_motion": "O 89%"}, {"frequency_cm-1": 244, "symmetry": "A1u", "allowed_in": "neither Raman nor infrared", "gruneisen_parameter": 0.9, "slope_cm-1_per_GPa": 3.8, "kinetic_energy_and_motion": "O 74%, P 18%"}, {"frequency_cm-1": 250, "symmetry": "Eg", "allowed_in": "Raman", "gruneisen_parameter": 0.67, "slope_cm-1_per_GPa": 2.9, "kinetic_energy_and_motion": "O 76%"}, {"frequency_cm-1": 252, "symmetry": "A1g", "allowed_in": "Raman", "gruneisen_parameter": 1.06, "slope_cm-1_per_GPa": 4.7, "kinetic_energy_and_motion": "O 78%, Ru 16%"}, {"frequency_cm-1": 253, "symmetry": "Eu", "allowed_in": "infrared", "gruneisen_parameter": 0.43, "slope_cm-1_per_GPa": 1.9, "kinetic_energy_and_motion": "O 80%"}, {"frequency_cm-1": 256, "symmetry": "A2g", "allowed_in": "neither Raman nor infrared", "gruneisen_parameter": 0.64, "slope_cm-1_per_GPa": 2.9, "kinetic_energy_and_motion": "O 72%, P 21%"}, {"frequency_cm-1": 268, "symmetry": "A2u", "allowed_in": "infrared", "gruneisen_parameter": 0.96, "slope_cm-1_per_GPa": 4.5, "kinetic_energy_and_motion": "O 80%"}, {"frequency_cm-1": 273, "symmetry": "A2g", "allowed_in": "neither Raman nor infrared", "gruneisen_parameter": 0.76, "slope_cm-1_per_GPa": 3.6, "kinetic_energy_and_motion": "O 81%, P 15%"}, {"frequency_cm-1": 274, "symmetry": "Eu", "allowed_in": "infrared", "gruneisen_parameter": 0.33, "slope_cm-1_per_GPa": 1.6, "kinetic_energy_and_motion": "O 87%"}, {"frequency_cm-1": 280, "symmetry": "A1g", "allowed_in": "Raman", "gruneisen_parameter": 0.42, "slope_cm-1_per_GPa": 2.0, "kinetic_energy_and_motion": "O 61%, P 25%"}, {"frequency_cm-1": 290, "symmetry": "A1u", "allowed_in": "neither Raman nor infrared", "gruneisen_parameter": 1.1, "slope_cm-1_per_GPa": 5.6, "kinetic_energy_and_motion": "O 82%"}, {"frequency_cm-1": 295, "symmetry": "Eg", "allowed_in": "Raman", "gruneisen_parameter": 0.44, "slope_cm-1_per_GPa": 2.3, "kinetic_energy_and_motion": "O 72%, Ru 18%"}, {"frequency_cm-1": 300, "symmetry": "Eu", "allowed_in": "infrared", "gruneisen_parameter": 0.61, "slope_cm-1_per_GPa": 3.2, "kinetic_energy_and_motion": "O 67%, Ru 26%"}, {"frequency_cm-1": 308, "symmetry": "A2u", "allowed_in": "infrared", "gruneisen_parameter": 0.67, "slope_cm-1_per_GPa": 3.6, "kinetic_energy_and_motion": "O 59%, Ru 27%"}, {"frequency_cm-1": 323, "symmetry": "A1g", "allowed_in": "Raman", "gruneisen_parameter": 0.45, "slope_cm-1_per_GPa": 2.5, "kinetic_energy_and_motion": "O 90%"}, {"frequency_cm-1": 323, "symmetry": "A1u", "allowed_in": "neither Raman nor infrared", "gruneisen_parameter": 0.23, "slope_cm-1_per_GPa": 1.3, "kinetic_energy_and_motion": "O 91%"}, {"frequency_cm-1": 326, "symmetry": "Eg", "allowed_in": "Raman", "gruneisen_parameter": 0.59, "slope_cm-1_per_GPa": 3.4, "kinetic_energy_and_motion": "O 68%, Ru 16%"}, {"frequency_cm-1": 331, "symmetry": "Eu", "allowed_in": "infrared", "gruneisen_parameter": 0.4, "slope_cm-1_per_GPa": 2.3, "kinetic_energy_and_motion": "O 77%, P 19%"}, {"frequency_cm-1": 336, "symmetry": "A2u", "allowed_in": "infrared", "gruneisen_parameter": 0.35, "slope_cm-1_per_GPa": 2.0, "kinetic_energy_and_motion": "O 79%, P 16%"}, {"frequency_cm-1": 337, "symmetry": "A2g", "allowed_in": "neither Raman nor infrared", "gruneisen_parameter": 0.89, "slope_cm-1_per_GPa": 5.2, "kinetic_energy_and_motion": "O 69%, Ru 22%"}, {"frequency_cm-1": 340, "symmetry": "Eg", "allowed_in": "Raman", "gruneisen_parameter": 0.38, "slope_cm-1_per_GPa": 2.3, "kinetic_energy_and_motion": "O 67%, P 17%"}, {"frequency_cm-1": 354, "symmetry": "Eu", "allowed_in": "infrared", "gruneisen_parameter": 0.36, "slope_cm-1_per_GPa": 2.2, "kinetic_energy_and_motion": "O 79%"}, {"frequency_cm-1": 361, "symmetry": "Eg", "allowed_in": "Raman", "gruneisen_parameter": 0.39, "slope_cm-1_per_GPa": 2.5, "kinetic_energy_and_motion": "O 77%, P 16%"}, {"frequency_cm-1": 367, "symmetry": "A2g", "allowed_in": "neither Raman nor infrared", "gruneisen_parameter": 0.71, "slope_cm-1_per_GPa": 4.5, "kinetic_energy_and_motion": "O 89%"}, {"frequency_cm-1": 386, "symmetry": "A1g", "allowed_in": "Raman", "gruneisen_parameter": 1.0, "slope_cm-1_per_GPa": 6.7, "kinetic_energy_and_motion": "O 83%"}, {"frequency_cm-1": 393, "symmetry": "Eu", "allowed_in": "infrared", "gruneisen_parameter": 0.53, "slope_cm-1_per_GPa": 3.6, "kinetic_energy_and_motion": "O 76%"}, {"frequency_cm-1": 394, "symmetry": "Eg", "allowed_in": "Raman", "gruneisen_parameter": 0.37, "slope_cm-1_per_GPa": 2.5, "kinetic_energy_and_motion": "O 87%"}, {"frequency_cm-1": 407, "symmetry": "A1u", "allowed_in": "neither Raman nor infrared", "gruneisen_parameter": 0.39, "slope_cm-1_per_GPa": 2.8, "kinetic_energy_and_motion": "O 79%"}, {"frequency_cm-1": 407, "symmetry": "A2u", "allowed_in": "infrared", "gruneisen_parameter": 0.34, "slope_cm-1_per_GPa": 2.4, "kinetic_energy_and_motion": "O 56%, P 19%, Si 16%"}, {"frequency_cm-1": 413, "symmetry": "Eu", "allowed_in": "infrared", "gruneisen_parameter": 0.31, "slope_cm-1_per_GPa": 2.2, "kinetic_energy_and_motion": "O 79%"}, {"frequency_cm-1": 417, "symmetry": "A1g", "allowed_in": "Raman", "gruneisen_parameter": 0.72, "slope_cm-1_per_GPa": 5.2, "kinetic_energy_and_motion": "O 85%"}, {"frequency_cm-1": 431, "symmetry": "Eu", "allowed_in": "infrared", "gruneisen_parameter": 0.27, "slope_cm-1_per_GPa": 2.0, "kinetic_energy_and_motion": "O 74%"}, {"frequency_cm-1": 439, "symmetry": "Eu", "allowed_in": "infrared", "gruneisen_parameter": 0.47, "slope_cm-1_per_GPa": 3.6, "kinetic_energy_and_motion": "O 72%, Si 17%"}, {"frequency_cm-1": 443, "symmetry": "Eg", "allowed_in": "Raman", "gruneisen_parameter": 0.26, "slope_cm-1_per_GPa": 2.0, "kinetic_energy_and_motion": "O 68%, P 15%"}, {"frequency_cm-1": 454, "symmetry": "Eg", "allowed_in": "Raman", "gruneisen_parameter": 0.73, "slope_cm-1_per_GPa": 5.8, "kinetic_energy_and_motion": "O 77%"}, {"frequency_cm-1": 454, "symmetry": "Eu", "allowed_in": "infrared", "gruneisen_parameter": 0.6, "slope_cm-1_per_GPa": 4.8, "kinetic_energy_and_motion": "O 76%"}, {"frequency_cm-1": 463, "symmetry": "A2u", "allowed_in": "infrared", "gruneisen_parameter": 0.6, "slope_cm-1_per_GPa": 4.8, "kinetic_energy_and_motion": "O 90%"}, {"frequency_cm-1": 467, "symmetry": "A2g", "allowed_in": "neither Raman nor infrared", "gruneisen_parameter": 0.57, "slope_cm-1_per_GPa": 4.7, "kinetic_energy_and_motion": "O 96%"}, {"frequency_cm-1": 468, "symmetry": "A1u", "allowed_in": "neither Raman nor infrared", "gruneisen_parameter": 0.66, "slope_cm-1_per_GPa": 5.4, "kinetic_energy_and_motion": "O 52%, P 19%, Ru 16%"}, {"frequency_cm-1": 472, "symmetry": "Eg", "allowed_in": "Raman", "gruneisen_parameter": 0.72, "slope_cm-1_per_GPa": 5.9, "kinetic_energy_and_motion": "O 79%"}, {"frequency_cm-1": 489, "symmetry": "Eg", "allowed_in": "Raman", "gruneisen_parameter": 0.12, "slope_cm-1_per_GPa": 1.0, "kinetic_energy_and_motion": "O 60%, P 32%"}, {"frequency_cm-1": 490, "symmetry": "A2u", "allowed_in": "infrared", "gruneisen_parameter": 0.19, "slope_cm-1_per_GPa": 1.6, "kinetic_energy_and_motion": "O 63%, P 35%"}, {"frequency_cm-1": 499, "symmetry": "Eu", "allowed_in": "infrared", "gruneisen_parameter": 0.1, "slope_cm-1_per_GPa": 0.8, "kinetic_energy_and_motion": "O 72%, P 26%"}, {"frequency_cm-1": 508, "symmetry": "A1g", "allowed_in": "Raman", "gruneisen_parameter": 0.8, "slope_cm-1_per_GPa": 7.1, "kinetic_energy_and_motion": "O 91%"}, {"frequency_cm-1": 519, "symmetry": "A2g", "allowed_in": "neither Raman nor infrared", "gruneisen_parameter": -0.01, "slope_cm-1_per_GPa": -0.1, "kinetic_energy_and_motion": "O 70%, P 26%"}, {"frequency_cm-1": 529, "symmetry": "A1u", "allowed_in": "neither Raman nor infrared", "gruneisen_parameter": 0.71, "slope_cm-1_per_GPa": 6.5, "kinetic_energy_and_motion": "O 90%"}, {"frequency_cm-1": 530, "symmetry": "Eu", "allowed_in": "infrared", "gruneisen_parameter": 0.33, "slope_cm-1_per_GPa": 3.0, "kinetic_energy_and_motion": "O 74%, P 20%"}, {"frequency_cm-1": 539, "symmetry": "Eg", "allowed_in": "Raman", "gruneisen_parameter": 0.36, "slope_cm-1_per_GPa": 3.4, "kinetic_energy_and_motion": "O 76%, P 17%"}, {"frequency_cm-1": 570, "symmetry": "A2g", "allowed_in": "neither Raman nor infrared", "gruneisen_parameter": 0.42, "slope_cm-1_per_GPa": 4.1, "kinetic_energy_and_motion": "O 51%, P 32%, Si 17%"}, {"frequency_cm-1": 578, "symmetry": "A1u", "allowed_in": "neither Raman nor infrared", "gruneisen_parameter": 0.44, "slope_cm-1_per_GPa": 4.5, "kinetic_energy_and_motion": "O 67%, P 32%"}, {"frequency_cm-1": 587, "symmetry": "A1g", "allowed_in": "Raman", "gruneisen_parameter": 0.35, "slope_cm-1_per_GPa": 3.5, "kinetic_energy_and_motion": "O 58%, P 34%"}, {"frequency_cm-1": 599, "symmetry": "Eg", "allowed_in": "Raman", "gruneisen_parameter": 0.39, "slope_cm-1_per_GPa": 4.1, "kinetic_energy_and_motion": "O 71%, P 23%"}, {"frequency_cm-1": 602, "symmetry": "A2u", "allowed_in": "infrared", "gruneisen_parameter": 0.51, "slope_cm-1_per_GPa": 5.3, "kinetic_energy_and_motion": "O 77%, P 22%"}, {"frequency_cm-1": 610, "symmetry": "Eg", "allowed_in": "Raman", "gruneisen_parameter": 0.5, "slope_cm-1_per_GPa": 5.3, "kinetic_energy_and_motion": "O 77%, P 21%"}, {"frequency_cm-1": 611, "symmetry": "Eu", "allowed_in": "infrared", "gruneisen_parameter": 0.47, "slope_cm-1_per_GPa": 5.0, "kinetic_energy_and_motion": "O 72%, P 20%"}, {"frequency_cm-1": 614, "symmetry": "A1g", "allowed_in": "Raman", "gruneisen_parameter": 0.26, "slope_cm-1_per_GPa": 2.8, "kinetic_energy_and_motion": "O 57%, P 24%, Si 16%"}, {"frequency_cm-1": 621, "symmetry": "Eu", "allowed_in": "infrared", "gruneisen_parameter": 0.51, "slope_cm-1_per_GPa": 5.5, "kinetic_energy_and_motion": "O 76%, P 19%"}, {"frequency_cm-1": 630, "symmetry": "A2g", "allowed_in": "neither Raman nor infrared", "gruneisen_parameter": 0.41, "slope_cm-1_per_GPa": 4.5, "kinetic_energy_and_motion": "O 70%, P 25%"}, {"frequency_cm-1": 674, "symmetry": "A2u", "allowed_in": "infrared", "gruneisen_parameter": 0.5, "slope_cm-1_per_GPa": 5.8, "kinetic_energy_and_motion": "O 55%, P 33%"}, {"frequency_cm-1": 680, "symmetry": "A1u", "allowed_in": "neither Raman nor infrared", "gruneisen_parameter": 0.53, "slope_cm-1_per_GPa": 6.3, "kinetic_energy_and_motion": "O 64%, P 29%"}, {"frequency_cm-1": 701, "symmetry": "Eu", "allowed_in": "infrared", "gruneisen_parameter": 0.51, "slope_cm-1_per_GPa": 6.2, "kinetic_energy_and_motion": "O 54%, P 37%"}, {"frequency_cm-1": 703, "symmetry": "Eg", "allowed_in": "Raman", "gruneisen_parameter": 0.5, "slope_cm-1_per_GPa": 6.1, "kinetic_energy_and_motion": "O 54%, P 37%"}, {"frequency_cm-1": 764, "symmetry": "A1g", "allowed_in": "Raman", "gruneisen_parameter": 0.42, "slope_cm-1_per_GPa": 5.5, "kinetic_energy_and_motion": "O 47%, P 31%, Si 22%"}, {"frequency_cm-1": 771, "symmetry": "Eg", "allowed_in": "Raman", "gruneisen_parameter": 0.46, "slope_cm-1_per_GPa": 6.1, "kinetic_energy_and_motion": "O 37%, Si 32%, P 31%"}, {"frequency_cm-1": 773, "symmetry": "Eu", "allowed_in": "infrared", "gruneisen_parameter": 0.45, "slope_cm-1_per_GPa": 6.0, "kinetic_energy_and_motion": "O 36%, P 32%, Si 32%"}, {"frequency_cm-1": 791, "symmetry": "A1u", "allowed_in": "neither Raman nor infrared", "gruneisen_parameter": 0.6, "slope_cm-1_per_GPa": 8.2, "kinetic_energy_and_motion": "O 51%, P 47%"}, {"frequency_cm-1": 798, "symmetry": "A2g", "allowed_in": "neither Raman nor infrared", "gruneisen_parameter": 0.28, "slope_cm-1_per_GPa": 3.8, "kinetic_energy_and_motion": "Si 66%, O 23%"}, {"frequency_cm-1": 823, "symmetry": "Eg", "allowed_in": "Raman", "gruneisen_parameter": 0.52, "slope_cm-1_per_GPa": 7.5, "kinetic_energy_and_motion": "P 47%, O 32%, Si 22%"}, {"frequency_cm-1": 825, "symmetry": "A1g", "allowed_in": "Raman", "gruneisen_parameter": 0.45, "slope_cm-1_per_GPa": 6.5, "kinetic_energy_and_motion": "Si 43%, O 29%, P 28%"}, {"frequency_cm-1": 827, "symmetry": "Eu", "allowed_in": "infrared", "gruneisen_parameter": 0.51, "slope_cm-1_per_GPa": 7.4, "kinetic_energy_and_motion": "P 47%, O 31%, Si 21%"}, {"frequency_cm-1": 925, "symmetry": "Eu", "allowed_in": "infrared", "gruneisen_parameter": 0.35, "slope_cm-1_per_GPa": 5.7, "kinetic_energy_and_motion": "O 78%, P 19%; stretches P–O"}, {"frequency_cm-1": 930, "symmetry": "Eg", "allowed_in": "Raman", "gruneisen_parameter": 0.33, "slope_cm-1_per_GPa": 5.3, "kinetic_energy_and_motion": "O 77%, P 19%; stretches P–O"}, {"frequency_cm-1": 948, "symmetry": "A2u", "allowed_in": "infrared", "gruneisen_parameter": 0.3, "slope_cm-1_per_GPa": 5.0, "kinetic_energy_and_motion": "O 78%, P 22%; stretches P–O"}, {"frequency_cm-1": 1019, "symmetry": "Eg", "allowed_in": "Raman", "gruneisen_parameter": 0.18, "slope_cm-1_per_GPa": 3.1, "kinetic_energy_and_motion": "O 73%, P 25%; stretches P–O"}, {"frequency_cm-1": 1028, "symmetry": "Eu", "allowed_in": "infrared", "gruneisen_parameter": 0.2, "slope_cm-1_per_GPa": 3.5, "kinetic_energy_and_motion": "O 74%, P 22%; stretches P–O"}, {"frequency_cm-1": 1029, "symmetry": "Eg", "allowed_in": "Raman", "gruneisen_parameter": 0.16, "slope_cm-1_per_GPa": 2.9, "kinetic_energy_and_motion": "O 72%, P 21%; stretches P–O"}, {"frequency_cm-1": 1034, "symmetry": "Eu", "allowed_in": "infrared", "gruneisen_parameter": 0.18, "slope_cm-1_per_GPa": 3.2, "kinetic_energy_and_motion": "O 74%, P 18%; stretches P–O and Si–O"}, {"frequency_cm-1": 1039, "symmetry": "A2g", "allowed_in": "neither Raman nor infrared", "gruneisen_parameter": 0.18, "slope_cm-1_per_GPa": 3.3, "kinetic_energy_and_motion": "O 89%; stretches P–O"}, {"frequency_cm-1": 1054, "symmetry": "A2u", "allowed_in": "infrared", "gruneisen_parameter": 0.06, "slope_cm-1_per_GPa": 1.1, "kinetic_energy_and_motion": "O 95%; stretches P–O"}, {"frequency_cm-1": 1073, "symmetry": "Eg", "allowed_in": "Raman", "gruneisen_parameter": 0.02, "slope_cm-1_per_GPa": 0.4, "kinetic_energy_and_motion": "O 87%; stretches P–O and Si–O"}, {"frequency_cm-1": 1075, "symmetry": "Eu", "allowed_in": "infrared", "gruneisen_parameter": 0.02, "slope_cm-1_per_GPa": 0.4, "kinetic_energy_and_motion": "O 86%; stretches P–O and Si–O"}, {"frequency_cm-1": 1086, "symmetry": "A1u", "allowed_in": "neither Raman nor infrared", "gruneisen_parameter": 0.06, "slope_cm-1_per_GPa": 1.1, "kinetic_energy_and_motion": "O 80%, P 15%; stretches P–O and Si–O"}, {"frequency_cm-1": 1088, "symmetry": "A2u", "allowed_in": "infrared", "gruneisen_parameter": 0.06, "slope_cm-1_per_GPa": 1.2, "kinetic_energy_and_motion": "O 75%, P 21%; stretches P–O"}, {"frequency_cm-1": 1102, "symmetry": "A2g", "allowed_in": "neither Raman nor infrared", "gruneisen_parameter": 0.01, "slope_cm-1_per_GPa": 0.2, "kinetic_energy_and_motion": "O 82%; stretches P–O and Si–O"}, {"frequency_cm-1": 1112, "symmetry": "Eu", "allowed_in": "infrared", "gruneisen_parameter": 0.12, "slope_cm-1_per_GPa": 2.4, "kinetic_energy_and_motion": "O 65%, P 29%; stretches P–O"}, {"frequency_cm-1": 1117, "symmetry": "Eg", "allowed_in": "Raman", "gruneisen_parameter": 0.07, "slope_cm-1_per_GPa": 1.4, "kinetic_energy_and_motion": "O 73%, P 18%; stretches P–O"}, {"frequency_cm-1": 1122, "symmetry": "A1g", "allowed_in": "Raman", "gruneisen_parameter": 0.03, "slope_cm-1_per_GPa": 0.6, "kinetic_energy_and_motion": "O 80%; stretches P–O and Si–O"}, {"frequency_cm-1": 1129, "symmetry": "A1u", "allowed_in": "neither Raman nor infrared", "gruneisen_parameter": 0.1, "slope_cm-1_per_GPa": 2.0, "kinetic_energy_and_motion": "O 74%, P 25%; stretches P–O"}, {"frequency_cm-1": 1130, "symmetry": "Eu", "allowed_in": "infrared", "gruneisen_parameter": 0.18, "slope_cm-1_per_GPa": 3.5, "kinetic_energy_and_motion": "O 58%, P 41%; stretches P–O"}, {"frequency_cm-1": 1140, "symmetry": "Eu", "allowed_in": "infrared", "gruneisen_parameter": 0.09, "slope_cm-1_per_GPa": 1.7, "kinetic_energy_and_motion": "O 67%, P 31%; stretches P–O"}, {"frequency_cm-1": 1149, "symmetry": "Eg", "allowed_in": "Raman", "gruneisen_parameter": 0.19, "slope_cm-1_per_GPa": 3.8, "kinetic_energy_and_motion": "O 58%, P 42%; stretches P–O"}, {"frequency_cm-1": 1150, "symmetry": "Eg", "allowed_in": "Raman", "gruneisen_parameter": 0.19, "slope_cm-1_per_GPa": 3.9, "kinetic_energy_and_motion": "O 58%, P 41%; stretches P–O"}, {"frequency_cm-1": 1155, "symmetry": "A1g", "allowed_in": "Raman", "gruneisen_parameter": 0.1, "slope_cm-1_per_GPa": 2.0, "kinetic_energy_and_motion": "O 61%, P 38%; stretches P–O"}, {"frequency_cm-1": 1157, "symmetry": "A2g", "allowed_in": "neither Raman nor infrared", "gruneisen_parameter": 0.18, "slope_cm-1_per_GPa": 3.6, "kinetic_energy_and_motion": "O 58%, P 42%; stretches P–O"}, {"frequency_cm-1": 1186, "symmetry": "A1g", "allowed_in": "Raman", "gruneisen_parameter": 0.08, "slope_cm-1_per_GPa": 1.6, "kinetic_energy_and_motion": "O 66%, P 34%; stretches P–O"}, {"frequency_cm-1": 1203, "symmetry": "A2g", "allowed_in": "neither Raman nor infrared", "gruneisen_parameter": 0.05, "slope_cm-1_per_GPa": 1.1, "kinetic_energy_and_motion": "O 65%, P 34%; stretches P–O"}, {"frequency_cm-1": 1268, "symmetry": "A2u", "allowed_in": "infrared", "gruneisen_parameter": 0.11, "slope_cm-1_per_GPa": 2.4, "kinetic_energy_and_motion": "O 62%, P 36%; stretches P–O"}, {"frequency_cm-1": 1271, "symmetry": "A1u", "allowed_in": "neither Raman nor infrared", "gruneisen_parameter": 0.1, "slope_cm-1_per_GPa": 2.3, "kinetic_energy_and_motion": "O 60%, P 40%; stretches P–O"}, {"frequency_cm-1": 1301, "symmetry": "A2u", "allowed_in": "infrared", "gruneisen_parameter": 0.09, "slope_cm-1_per_GPa": 2.1, "kinetic_energy_and_motion": "O 79%; stretches Si–O"}, {"frequency_cm-1": 1319, "symmetry": "A1u", "allowed_in": "neither Raman nor infrared", "gruneisen_parameter": 0.11, "slope_cm-1_per_GPa": 2.5, "kinetic_energy_and_motion": "O 78%, Si 16%; stretches Si–O"}], "bulk_modulus_GPa": 58, "percent_change_of_axes_for_1_percent_of_volume": {"a": 0.41, "c": 0.18}}, "structure": {"cell": {"a": 8.275, "c": 39.4}, "sites": [["Ru", "12c", 0, 0, 0.1588], ["Si", "12c", 0, 0, 0.04], ["P", "36f", 0.0012, 0.2956, 0.2865], ["O", "6b", 0, 0, 0], ["O", "18e", 0.2104, 0, 0.25], ["O", "36f", 0.0484, 0.2048, 0.5532], ["O", "36f", 0.0884, 0.2241, 0.8727], ["O", "36f", 0.096, 0.2315, 0.1891]], "relaxed_in": "r²SCAN", "starting_structure": "a calculated one from the Materials Project"}, "ground_state": {"method": "r²SCAN", "program": "dft", "energy_above_hull_meV_per_atom": 19, "magnetic_order": "antiferromagnetic", "kind_of_order_is_decided_in_this_method": false}, "notes_on_the_results": {"notes": ["A separate calculation of its harmonic spectrum, by frozen waves, found no imaginary mode at its own wavevectors.", "The remaining notes are on the crystal's structure and ground state.", "The magnetic order is undecided, since the lowest states are too close to rank with confidence.", "Without a U, the gap in r²SCAN of a compound with moments on an open d shell can be several times too narrow.", "The ground state leaves out spin–orbit coupling, which is strong on Ru, and can change or remove the moments, and with them the order and any gap."]}, "run_times": {"this_property": ["r²SCAN relaxation in a fixed cell, 5 runs (64 atoms, 64 k-points, spin-polarised): from 56 s (3 steps) to 3.5 min (6 steps) on 16 vCPUs (AMD EPYC), summing to 9.3 min.", "r²SCAN finite-difference Γ-point phonons with their ground state, 3 runs (64 atoms, 64 k-points, spin-polarised): 1.9 to 2.0 h each on 16 vCPUs (AMD EPYC), summing to 5.8 h.", "Together these used 95 vCPU-hours."]}}